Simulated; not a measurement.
{"step": "SiH2Cl2* → SiH2Cl* + Cl*", "covered_by": "PF3*, 2 in the cell, or 1.7 a nm²", "face": "NiSi₂(111)", "about": "Part of a network of reactions for the thermal atomic layer deposition of NiSi2 on itself. The slab was cut from the crystal at rev-vdW-DF2's lattice (a = 5.437 Å), and is 10.9 Å thick, with its lowest 50% of atoms held and Si outermost. In rev-vdW-DF2 it had the lowest surface energy of 18 endings of 9 low-index faces that aren't polar, each in its smallest cell, at chemical potentials midway between those of the film's equilibria with its two neighbouring solids. In rev-vdW-DF2's tests of this slab with Cl, CO and an adatom, a finer k-mesh than the energies' moved an energy of adsorption by up to 0.02 eV (2.5%), a wider cell (where the site was the same) by 0.009 eV (1.1%), and more held layers by 0.01 eV (1.2%), where the percentages are of those energies' mean size.", "method": "Plane-wave PAW DFT in our DFT code. rev-vdW-DF2 made the structures and vibrations, from starts that learned potentials proposed, and r²SCAN+rVV10, optB88-vdW and RPBE are single points on those structures. optB88-vdW is close kin to rev-vdW-DF2, so their agreement shows little. RPBE has no dispersion, so it binds large fragments too weakly, to the slab and to each other. A star marks what is adsorbed. Energies are electronic, with no zero-point energy unless they say so. PET-MAD ran with D3 dispersion. The slab is Ni36Si72, with its lowest 54 atoms held, in a cell of 1.15 nm² by 30 Å, with a dipole correction. Its k-mesh is 2×2 shifted for structures and 3×3 shifted for energies, which are extrapolated from a Gaussian smearing of 0.2 eV. Each energy had a search for lower electronic states. rev-vdW-DF2's also tested for a magnet, and the other methods have spin only where it found one. In a bond or a structure the slab's atoms are marked (s) and the layer's (l), and z is from the slab's highest atom under the layer alone. Atoms count as bonded within 1.22 times the sum of their covalent radii plus 0.1 Å, and hollows of different stacking aren't told apart. Wavenumbers are with the slab held still, so by the reduced mass the stretch of a bond to one of its atoms is too low, by up to about half where that atom is much the lighter. The layer is held still too, so the stretch of a heavy atom's bond to one of its light atoms can be several times too low. The layer's copies are spectators, and whatever the equation names is added to them. Every structure has that same count, which stay whole on the slab but are arranged anew, and its energy is taken against the layer alone, as its own search arranged it, which needn't be the lowest way. What is added can squeeze the spectators into the rest of a small cell, which can cost more than on a wide face at this coverage. Only a metal atom that is added, bare or in a complex, may bond to spectators, and not if one of its ligands is their like. Any other bond to one counts as another species, and so as another step. Whether such a layer would form, or last at a process's temperature, isn't tested here. Each reactant and product is at its lowest found, in a cell of its own with the whole layer. But SiH2Cl2* was sought by landing the free molecule, so a lower form may lie behind a barrier. A path may pass through such a form, and the values still count from the given one.", "the_layer_alone_in_rev-vdW-DF2": {"copies_by_their_bonds": {"P to 1 Si": 2}}, "search": "The learned potential PET-MAD began 18 scans and 40 guesses with the bonds half made, tried tops in 112 further arrangements of the spectators, and refined the lowest. DFT tried 2 of its lowest paths, and a lower one may exist. Moves between sites, of the spectators too, are taken to be faster than the step.", "known_errors": ["Against 15 barriers of small molecules on Ru, Rh, Ir and NiAl, derived from measurements (three are those of functionals that match molecular beams, one of them RPBE), the mean absolute error was 0.41 eV (46% of the mean size) in rev-vdW-DF2, 0.50 (55%) in r²SCAN+rVV10, 0.35 (39%) in optB88-vdW and 0.16 (18%) in RPBE. On average rev-vdW-DF2 put the 7 from the gas 0.56 eV (77%) too low, the 5 splittings on the surface 0.29 eV (31%) too low and the 3 recombinations 0.28 eV (22%) too high. In rev-vdW-DF2, 29 differences between them of over 0.2 eV (0.87 on average) were 58% off, and 86% had the right sign. So rev-vdW-DF2 missed our pass mark (0.2 eV and 25%, with differences under 50% off and 85% right in sign). RPBE met it. Trends between faces are barely tested. No measured case had a halogen, a precursor or a large ligand, or was on Mo or a silicide.", "That check is of clean faces. Among spectators only two values were checked, water's binding among O on Ru and CO's barrier to burning among O on Rh (with 0.44 of a layer, against the measured 0.5), and the mean absolute error was 0.18 eV (20% of the mean size) in rev-vdW-DF2, 0.33 (37%) in r²SCAN+rVV10, 0.18 (21%) in optB88-vdW and 0.27 (30%) in RPBE. These are too few for a pass.", "A lower arrangement may exist. A fragment that is no step's reactant has seldom had such a start.", "Of 161 random states and tops on covered faces, a search twice as long from another seed found one lower by over 0.1 eV for 29 (18%), by 1.12 eV at most, and only a higher one for 25. It found one for 1 of the 2 that had none.", "In 14 random cases with no spin in the narrower cells, VASP's r²SCAN+rVV10 gave the saddles' heights over their two ends within 0.008 eV of this program's on average (1.0% of their mean size), and 0.04 eV at worst."], "outcome": "On the lowest proposed path DFT couldn't converge this step's saddle, so the barrier is only an estimate, which may be too high or too low. The top is no stationary point: DFT relaxed it with its reacting coordinates held where PET-MAD's path was highest, and with springs on any other bond within the adsorbate that was about to part. Its distances from the slab were held too, as a first relaxation slid away from that point or was otherwise unsound. ", "top_above_the_reactants_eV": {"clean": {"rev-vdW-DF2": 0.58, "r²SCAN+rVV10": 0.68, "optB88-vdW": 0.6, "RPBE": 0.85}}, "top_above_the_free_molecule_eV": {"clean": {"rev-vdW-DF2": 0.22, "r²SCAN+rVV10": 0.31, "optB88-vdW": 0.15, "RPBE": 1.04}}, "top_above_the_products_eV": {"clean": {"rev-vdW-DF2": 1.45, "r²SCAN+rVV10": 1.69, "optB88-vdW": 1.45, "RPBE": 1.58}}, "reaction_energy_eV": {"covered": {"rev-vdW-DF2": -1.03, "r²SCAN+rVV10": -1.17, "optB88-vdW": -1.02, "RPBE": -1.0, "range": "0.17 eV, 16% of their mean size (0.15 eV without RPBE)", "signs": "agree"}, "clean": {"rev-vdW-DF2": -0.87, "r²SCAN+rVV10": -1.01, "optB88-vdW": -0.86, "RPBE": -0.74}}, "in_rev-vdW-DF2": {"apart": {"SiH2Cl2*": "it lies clear of the slab", "Cl*": "Cl to 1 Si", "SiH2Cl*": "Si to 1 Si"}, "at_the_top": {"bonds_to_the_slab_Å": {"Si2–Si(s)": [2.54]}, "own_bonds_Å": {"Cl1–Si2": 2.2, "Si2–H3": 1.51, "Si2–H4": 1.49, "Si2–Cl5": 2.2}, "bader_charge_e": -0.37, "bader_charges_e": {"Cl1": -0.72, "Si2": 2.32, "H3": -0.62, "H4": -0.62, "Cl5": -0.72}, "work_function_eV": {"the_layer_alone": 4.33, "with_it": 4.92}, "wavenumbers_cm-1": "110i 32 38 45 102 116 175 315 357 502 602 904 930 1986 2110", "to_the_nearest_spectators_Å": ["Cl5–F(l) 3.91", "Cl1–F(l) 3.93"], "structure_Å": "Cl1 0.00 0.00 2.55; Si2 -1.74 1.35 2.58; H3 -3.03 0.64 2.27; H4 -1.69 1.37 4.08; Cl5 -1.93 3.55 2.57; Si(s) -1.48 1.52 0.06; F(l) -5.79 4.11 2.90; F(l) 2.95 -2.57 2.93"}}, "notes": ["In RPBE the reactant lies above the free molecule at this structure, so barriers and rates from that state mean little there."], "doubts": ["The barrier to getting through the layer from the gas has no estimate here, and may be what limits this step.", "Some of these results are doubtful; see the notes after them."], "notes_on_the_results": {"doubts": ["In rev-vdW-DF2 1 of 5 starts of SiH2Cl2* didn't stay as they were. The lowest of those bonded to a spectator, or changed or pushed off one, 0.17 eV below the given state, which may be short-lived.", "In rev-vdW-DF2 2 of 4 starts of Cl* didn't stay as they were. The lowest of those bonded to a spectator, or changed or pushed off one, 0.32 eV below the given state, which may be short-lived.", "In rev-vdW-DF2 2 of 4 starts of SiH2Cl* didn't stay as they were. The lowest of those bonded to a spectator, or changed or pushed off one, 0.40 eV below the given state, which may be short-lived."]}, "run_times": ["a search for a fragment's layers with the learned potential PET-MAD (144 atoms): 3,262 s on 16 vCPUs (AMD EPYC).", "anneals by molecular dynamics, and relaxations with a learned potential, and not DFT (116 atoms): 118 s on one shared H100.", "relaxations with a learned potential, and not DFT (116 atoms): 2 s on one shared H100.", "rev-vdW-DF2 relaxation of a slab in our DFT code, 4 runs (116 atoms): 98 to 170 s each on 16 vCPUs (AMD EPYC).", "rev-vdW-DF2 single point on a slab in our DFT code, with a search for lower electronic states, 4 runs (116 to 121 atoms): 29 to 843 s each on 16 vCPUs (AMD EPYC, Intel Xeon).", "a search for a fragment's poses with the learned potential PET-MAD (113 atoms): 754 s on 16 vCPUs (AMD EPYC).", "a search for a step's saddles with the learned potential PET-MAD, 2 runs (113 to 121 atoms): 2,243 to 3,891 s each on 16 vCPUs (AMD EPYC).", "a search for a fragment's poses among spectators with the learned potential PET-MAD (121 atoms): 851 s on 16 vCPUs (Intel Xeon).", "rev-vdW-DF2 search for a saddle and its ends in our DFT code, with the learned potential PET-MAD choosing the steps, 2 runs (121 atoms): 2,863 to 2,992 s each on 16 vCPUs (AMD EPYC, Intel Xeon).", "r²SCAN+rVV10 single point on a slab in our DFT code, with a search for lower electronic states, 2 runs (116 to 121 atoms): 179 to 338 s each on 16 vCPUs (AMD EPYC, Intel Xeon).", "optB88-vdW single point on a slab in our DFT code, with a search for lower electronic states, 2 runs (116 to 121 atoms): 109 to 294 s each on 16 vCPUs (Intel Xeon).", "RPBE single point on a slab in our DFT code, with a search for lower electronic states, 2 runs (116 to 121 atoms): 64 to 116 s each on 16 vCPUs (Intel Xeon).", "rev-vdW-DF2 relaxation of a held top in our DFT code, with the learned potential PET-MAD choosing the steps, 2 runs (121 atoms): 157 to 192 s each on 16 vCPUs (AMD EPYC, Intel Xeon).", "rev-vdW-DF2 force constants of an adsorbate by finite differences in our DFT code (121 atoms): 421 s on 16 vCPUs (AMD EPYC)."]}